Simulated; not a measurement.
{"formula": "MgGeN2", "space_group": "Pna2_1", "property": "barrier to an ion's migration", "of": {"ion": "Mg", "charge": 2, "mechanism": "interstitial", "path": "the easiest"}, "method": {"name": "HSE06 in a supercell, on paths from nudged elastic bands in the learned potential PET-OMat", "program": "The DFT code, with UPET 0.3.1 and ASE 3.30 for the paths", "known_error": "In our tests on 21 barriers of charged defects in insulators, nearly all of them vacancies, HSE06 missed the measured one by 0.16 eV on average and was too low in 17, where r²SCAN missed by 0.13 eV."}, "notes": ["The barrier is the least energy, above the lowest form of one isolated interstitial, at which the hops that were found join into an endless path. The energy to make the interstitial, its binding to other defects, and zero-point motion are left out.", "Each energy has its own size correction, for the strain between the defect and its periodic copies, which the potential finds in a cell of 256 atoms.", "HSE06 samples the supercell's whole zone with one special k-point.", "Within one search, any second potential only recalculates the energies, with no atom moved, and its figures aren't given here.", "The search follows a limited number of forms and hops, and can miss a lower path.", "Fixed settings of the search for hops, unless a run says otherwise: BFGS relaxes the defect's forms to 0.015 eV/Å or for 150 steps, whichever comes first. A band starts with 5 to 9 images between its ends, and has springs of 1 eV/Å² and the improved tangent. FIRE moves it to 0.3 eV/Å or for 25 steps, and then, with its top image climbing and looser limits for the others, to 0.04 eV/Å or for 80 steps. A band that passes a resting place is split there. A top image that hasn't settled is then moved on its own, by BFGS. A hop is given up if its ends relax to other places, if over 0.12 eV/Å is left on its top image, or if an atom jumps over 2.2 Å between images. In a larger cell BFGS relaxes each form and saddle to 0.01 eV/Å or for 110 steps, with a saddle kept from moving along its band. Any band still running 120 minutes into the search is stopped, and so is any relaxation at 180 minutes.", "Fixed settings of DFT's correction of a hop: it takes up to 10 quasi-Newton steps, which start from the potential's force constants and move no atom over 0.2 Å. They end once the next is predicted to change the energy by under 0.02 eV, or 0.06 after the last that is allowed, and that change is added. A saddle whose first forces reach 0.15 eV/Å (rms) is also tested by a step off it, if any step is left. HSE06 takes its own such steps after the semilocal functional's, from that one's geometry and force constants wherever it has settled the cell.", "The remaining notes are on the crystal's structure and ground state.", "The gap in r²SCAN is typically 20 to 30% too narrow, by our tests."], "values": {"barrier_eV": 0.71, "path_crosses_the_crystal": "along a", "hops_calculated_in_DFT": [{"between": "form A and form A", "atoms_move_by_Å": [2.17, 1.81], "saddle_above_the_lowest_form_eV": 0.71}], "neighbours_of_the_ion_that_moves_farthest": {"at_the_limiting_saddle": "3 N at 1.99 to 2.08 Å, 1 more N at 2.55 Å and 3 Ge at 2.57 to 2.99 Å", "nearest_other_atom_there": "Mg at 2.41 Å", "nearest_N_there_had_they_not_moved": "1.94 to 2.11 Å"}, "size_correction_in_the_barrier_eV": 0.02, "by_the_learned_potential_alone": {"barrier_eV": 0.64, "energies_along_the_limiting_hop_without_size_correction_eV": [0.0, 0.31, 0.61, 0.6, 0.62, 0.25, 0.01], "limiting_hop_bows_by_Å": 0.2}}, "structure": {"cell": {"a": 5.497, "b": 6.606, "c": 5.171}, "sites": [["Mg", "4a", 0.0849, 0.1234, 0], ["Ge", "4a", 0.0736, 0.6258, 0.0078], ["N", "4a", 0.0598, 0.6066, 0.3673], ["N", "4a", 0.1006, 0.1439, 0.406]], "relaxed_in": "r²SCAN", "starting_structure": "a calculated one from the Materials Project"}, "ground_state": {"method": "r²SCAN", "program": "dft", "energy_above_hull_meV_per_atom": 0, "magnetic_order": "none"}, "notes_on_the_results": {"notes": ["The supercell has 64 atoms and repeats every 10.0 Å, with the crystal's lattice held. The interstitial is made by adding Mg²⁺, against a uniform background charge, so no polaron goes with it. The lattice is r²SCAN's, and HSE06's own could give another barrier. PET-MAD was tried first, but didn't reach the saddle of a hop that might decide the barrier. The potential has no notion of charge, so its own energies may be those of another charge.", "The potential's own values, the hops' lengths and the size corrections come from structures that the learned potential PET-OMat relaxed and DFT didn't. The potential was trained on PBE, and has no notion of charge.", "As the potential relaxes it, without DFT, the interstitial can rest in several forms. Form A is at (0.30, 0.37, 0.17), with 5 N at 2.04 to 2.30 Å, 1 more N at 2.43 Å and 3 Ge at 2.45 to 2.75 Å. Form B, which is 0.57 eV higher, is at (0.20, 0.91, 0.20), with 4 N at 1.97 to 2.20 Å and 3 Ge at 2.41 to 2.61 Å.", "For comparison, r²SCAN by the DFT code puts the limiting saddle 0.69 eV above the same form of the interstitial, with the same correction for the cell's size, where HSE06 has 0.71.", "On the interstitial as r²SCAN had relaxed it, HSE06 found forces of 0.06 eV/Å (rms), so small that the gain from relaxing was only estimated. On the saddle as r²SCAN had relaxed it, HSE06 found forces of 0.07 eV/Å (rms), and took 1 step, which moved atoms by up to 0.13 Å.", "The remaining notes are on the crystal's structure and ground state.", "An estimate puts this formula's other structure higher. It rests on a stored DFT result in the DFT code's r²SCAN+rVV10, shifted by a fit to the scale of the DFT code's r²SCAN. Only the shift depends on a structure that a learned potential relaxed."]}, "run_times": {"this_property": ["HSE06 single point, 4 runs: from 28 s to 79 s (both of those: 65 atoms, 1 k-point, charged cell) on 16 vCPUs, summing to 3.2 min.", "r²SCAN single point, 5 runs: from 6 s (16 atoms, 3×3×3 k-mesh) to 11 s (65 atoms, 1 k-point, charged cell) on 4 vCPUs (AMD EPYC), summing to 49 s.", "The learned potential PET-MAD, relaxations and nudged elastic bands for an interstitial's hops (65 atoms, at least 15 paths, minima and saddles relaxed again with 257 atoms): 38 min on 16 vCPUs (Intel Xeon).", "The learned potential PET-OMat, relaxations and nudged elastic bands for an interstitial's hops (65 atoms, at least 15 paths, minima and saddles relaxed again with 257 atoms): 36 min on 16 vCPUs (Intel Xeon).", "The learned potential PET-OMat, finite-difference Hessian to precondition DFT's steps, 2 runs (65 atoms): 25 to 26 s each on 4 vCPUs (AMD EPYC).", "Together these used 21 vCPU-hours."]}}